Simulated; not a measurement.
{"formula": "Ag2Ru2O7", "space_group": "C2/m", "property": "lattice thermal conductivity", "of": {"temperature_K": 300}, "method": {"name": "the phonons' Boltzmann equation with three-phonon, four-phonon and isotope scattering but none by spins, and wave-like tunnelling between branches, on forces from r²SCAN", "program": "The DFT code, phono3py 4.13 and FourPhonon 1.3, with our own scripts for the force constants", "known_error": "In our tests near 300 K, some in PBEsol, crystals that were too anharmonic for this method or had imaginary modes came out at 0.3 to 4 times the measured value."}, "notes": ["The crystal is taken as perfectly ordered, and any mixing of its elements on one kind of site, as in a solid solution, would usually lower the conductivity, and greatly if their masses differ widely.", "The forces are those of the antiferromagnetic state that was calculated, at 0 K. Heat that the spins carry is left out, and so is their scattering of phonons. That scattering would lower the lattice's part, above all where the spins are disordered. In our test at 300 K, MnF₂, MnO and MnTe, and NiO and Fe₂O₃ with a U, came out at 0.7 to 1.4 times their measured conductivities, but Cr₂O₃ at 3.4 times.", "An element's sites are numbered in the order in which the structure lists them.", "Wavevectors q are in the reciprocal axes of the conventional cell. After ≡ comes the shortest equivalent one.", "The remaining notes are on the crystal's structure and ground state.", "r²SCAN can choose the wrong magnetic order, or give one to a crystal that really has none."], "caution": "Some of these results are doubtful; see the notes after them.", "structure": {"cell": {"a": 6.342, "b": 9.671, "c": 5.59, "beta": 99.81}, "sites": [["Ag", "4g", 0, 0.3124, 0], ["Ru", "4i", 0.2581, 0, 0.3872], ["O", "2c", 0, 0, 0.5], ["O", "4i", 0.4268, 0, 0.6894], ["O", "8j", 0.2261, 0.1532, 0.2147]], "relaxed_in": "r²SCAN", "starting_structure": "a calculated one from the Alexandria database"}, "values": {"conductivity_W_per_m_K": null}, "ground_state": {"method": "r²SCAN", "program": "dft", "energy_above_hull_meV_per_atom": 40, "magnetic_order": "antiferromagnetic"}, "notes_on_the_results": {"notes": ["The conductivity isn't settled, since at 300 K the calculated widths of its phonons are on average 8.1% of their frequencies, and we trust this perturbation theory only up to 8%. Without four-phonon scattering, whose calculated rates are unsure once they are so high, the mean width would be 4.8%. The fitted force constants give no imaginary phonon.", "The solution itself came to 1.44 W/(m K), as a mean over directions. That and the figures below may be far off, and count as no values. In our tests, crystals that were too anharmonic mostly came out at 0.4 to 0.9 times their measured conductivities, but CuI at 4 times. The force constants were fitted to the forces in 64 randomly displaced supercells, without the long-range forces of Born charges, which couldn't be calculated.", "By direction, the solution came to 2.54 W/(m K) along a, 0.64 along b and 1.34 along c, and its principal values are 0.64, 0.99 and 2.68. The lowest lies along b.", "The heat capacity is 2.14 MJ/(m³ K). In displacements as large as classical thermal motion's, the cubic forces are 18% of the harmonic ones. The strongest bonds set that figure, which says little of a loosely held atom. Over all the modes, most of which carry little heat, the phonons' widths are on average 8.1% of their frequencies, and would be 4.8% without four-phonon scattering. Four-phonon collisions make 25% of the scattering of those that carry the heat.", "Half of the heat is carried by phonons below 48 cm⁻¹, and nine tenths below 268, in a spectrum that reaches 819 and whose widest gap runs from 471 to 637. Half is carried by free paths of over 2.9 nm, in modes that hold 3.8% of the heat capacity. Half is carried by phonons that are faster than 2.0 km/s, and half by those that live longer than 1.6 ps. These medians follow whichever modes still carry the heat, so more scattering can raise them. Those figures are of the mean over directions. In the worst one, half of the heat is carried by modes that hold 0.61% of the heat capacity, and the carriers' velocities have a median component that way of 1.1 km/s, and their lifetimes a median of 4.5 ps. In the best, those are 4.0%, 2.1 km/s and 0.73 ps.", "By frequency, in steps of 50 cm⁻¹ from zero, the shares of the heat are 51, 14, 9, 7, 6, 6 and 4%, with 2% above 350. By branch, counted from the lowest at each wavevector, the first 6 carry 16, 21, 20, 4, 1 and 1%, and the other 27 together 36%.", "These are the 8 modes with the largest shares of the heat on this mesh of 810 wavevectors, each with its number of equivalent wavevectors, its frequency, speed and lifetime, and their joint share: branch 3 at q = (1/9, 0, 0), ×2, 35 cm⁻¹, 5.7 km/s, 9.8 ps, 3.0%; branch 3 at q = (1/9, 1/5, 0), ×4, 40 cm⁻¹, 4.9 km/s, 5.3 ps, 2.4%; branch 3 at q = (0, 0, 1/9), ×2, 26 cm⁻¹, 3.9 km/s, 13 ps, 2.2%; branch 2 at q = (0, 1/5, 1/9), ×4, 18 cm⁻¹, 2.6 km/s, 13 ps, 1.7%; branch 3 at q = (0, 1/5, 0), ×2, 22 cm⁻¹, 3.1 km/s, 13 ps, 1.5%; branch 3 at q = (1/9, 1/5, −1/9), ×4, 48 cm⁻¹, 5.3 km/s, 2.8 ps, 1.4%; branch 3 at q = (1/9, 0, −1/9), ×2, 46 cm⁻¹, 5.9 km/s, 3.4 ps, 1.2%; branch 2 at q = (1/9, 0, −1/9), ×2, 17 cm⁻¹, 2.0 km/s, 27 ps, 1.1%. The modes nearest Γ also stand for the longer waves that the mesh misses, so their shares, and those of the lowest frequencies, depend on the mesh. The four-phonon rates are sampled at random, so the lifetime and share of a mode that is scattered mostly that way can be far off.", "It would be 32% higher without four-phonon scattering, the same with one isotope of each element, and 2% lower by relaxation times, which treat every collision as resisting the flow. Tunnelling between modes gives 27% of it, or 0.39 W/(m K), which is left out of the shares of the heat above. Our own correction for the longest sound waves, which phono3py's mesh samples poorly, gives 7% of the conductivity. In grains of 100 nm, whose walls scatter every phonon, it is 1.34 W/(m K), or 93% as much. That includes 0.39 W/(m K) of tunnelling, which was calculated again with the walls' scattering added to the modes' widths. Of the heat in those grains, tunnelling aside, half is carried below 56 cm⁻¹ and nine tenths below 277, and the lowest three branches carry 53%. With tunnelling, the conductivity within such a grain is 2.38 W/(m K) along a, 0.59 along b and 1.23 along c. Tunnelling isn't calculated again for the mean values without four-phonon scattering and with one isotope of each element, but is held at 0.39 W/(m K).", "By the fitted force constants, the lowest optical mode at Γ is 58 cm⁻¹, with 64% of its kinetic energy on O (59% on O3), 26% on Ru and 10% on Ag; and the lowest mode of the waves that double the cell, at the zone-boundary point q = (1, 0, 0) ≡ (0, 1, 0), is 26 cm⁻¹, with 42% of its kinetic energy on Ag, 39% on Ru and 19% on O. Under 40 cm⁻¹ the fit can be off by tens of cm⁻¹, and can hide a weak instability. A mode can be low because its atoms are heavy, so these shares needn't show which atom is held most loosely.", "At 300 K its phonons are strongly damped. Heat then also shifts their frequencies, which is left out, and can change the value by a third or more.", "A separate calculation of its harmonic spectrum, by frozen waves, found no imaginary mode at its own wavevectors.", "The remaining notes are on the crystal's structure and ground state.", "The crystal lies 40 meV per atom above another structure of this formula, one built by analogy with a form of Ag₂Ir₂O₇, in space group Fd-3m.", "Without a U, the gap in r²SCAN of a compound with moments on an open d shell can be several times too narrow.", "The ground state leaves out spin–orbit coupling, which is strong on Ru, and can change or remove the moments, and with them the order and any gap."]}, "run_times": {"this_property": ["Drawing of randomly displaced supercells: 2 s on 4 vCPUs (AMD EPYC).", "r²SCAN single point, 68 runs (spin-polarised): from 47 s (66 atoms, 24 k-points) to 6.2 min (110 atoms, 3×3×3 k-mesh) on 16 vCPUs (AMD EPYC), summing to 2.7 h.", "PBEsol+U single point, 10 runs (22 atoms, spin-polarised): from 7 s (18 k-points, light settings) to 21 s (30 k-points) on 4 vCPUs (AMD EPYC), summing to 2.0 min.", "PBEsol+U single point, 2 runs (22 atoms, spin-polarised): 16 s (144 k-points) and 25 s (288 k-points) on 16 vCPUs (AMD EPYC).", "PBEsol+U search for the lowest filling of the orbitals, 2 runs (22 atoms, 12 k-points, spin-polarised, light settings): 11 to 17 s each on 4 vCPUs (AMD EPYC).", "PBEsol+U relaxation (22 atoms, 60 k-points, spin-polarised, 8 steps): 24 s on 16 vCPUs (AMD EPYC).", "PBEsol+U single point with band energies, 3 runs (22 atoms, 288 k-points, spin-polarised): from 21 s (bands at 11 k-points) to 46 s (bands at 222 k-points) on 16 vCPUs (AMD EPYC), summing to 99 s.", "phono3py and FourPhonon, phonon Boltzmann transport with three-phonon scattering and randomly sampled four-phonon processes, after a fit of force constants to given forces (11 atoms, 810 three-phonon q-points): 8.8 min on 16 vCPUs (AMD EPYC).", "Together these used 46 vCPU-hours."]}}